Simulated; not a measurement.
{"series": "Al0.67Sc0.33N with n B on cation sites, in a cell of 48 formula units, as a film at +2% strain", "what_changes": "the number n", "about": "These values are gathered from the members' own records, and the series may have further members that aren't given here. A pair of members is compared in the methods that have both. The methods disagree on it if two put it in opposite orders, each by more than any stated margin, and it's otherwise too close to tell if one is within that margin. Signs are counted likewise. A percentage is null where the mean size is within the margin. Agreement between methods doesn't show that they're right.", "quantities": [{"quantity": "the wurtzite phase's gap, in eV", "methods_and_checks": ["DFT, from structures that the learned potential PET-MAD proposed. Each semilocal functional has its own relaxations, and any other method is a single point on those of r²SCAN+rVV10. A film is a bulk cell, strained from its own composition's stress-free wurtzite phase. The gap counts a defect's level. The nearest checks against measurements follow. The HSE06 gap, against AlScN, AlBN, AlYN and ZnMgO films: 12% off on 13 values (mark 10%); the changes are 39% off; 7 of 8 go the right way. This missed our marks."], "members": [{"member": "n = 0 (Al32Sc16N48)", "r²SCAN+rVV10": 3.17, "r²SCAN": 3.24, "PBEsol": 2.63, "LDA": 2.52, "HSE06": 4.03}, {"member": "n = 4 (Al28Sc16B4N48)", "r²SCAN+rVV10": 2.59, "r²SCAN": 2.62, "PBEsol": 2.12, "LDA": 2.06, "HSE06": 3.44}, {"member": "n = 8 (Al24Sc16B8N48)", "r²SCAN+rVV10": 2.34, "r²SCAN": 2.33, "PBEsol": 1.98, "LDA": 1.92, "HSE06": 3.19}], "agreement": {"margin": 0.03, "all methods": {"on_each_member's_sign": {"agree": 3, "disagree": 0}, "on_each_pair's_order": {"agree": 3, "disagree": 0}}, "r²SCAN against r²SCAN+rVV10": {"on_each_member's_sign": {"agree": 3, "disagree": 0}, "on_each_pair's_order": {"agree": 3, "disagree": 0}, "mean_difference": 0.03, "mean_absolute_difference_as_percent_of_the_mean_size": 1.4, "mean_absolute_difference_in_changes_between_members_as_percent_of_their_mean_size": 9.6}, "PBEsol against r²SCAN+rVV10": {"on_each_member's_sign": {"agree": 3, "disagree": 0}, "on_each_pair's_order": {"agree": 3, "disagree": 0}, "mean_difference": -0.457, "mean_absolute_difference_as_percent_of_the_mean_size": 16.9, "mean_absolute_difference_in_changes_between_members_as_percent_of_their_mean_size": 21.7}, "LDA against r²SCAN+rVV10": {"on_each_member's_sign": {"agree": 3, "disagree": 0}, "on_each_pair's_order": {"agree": 3, "disagree": 0}, "mean_difference": -0.533, "mean_absolute_difference_as_percent_of_the_mean_size": 19.8, "mean_absolute_difference_in_changes_between_members_as_percent_of_their_mean_size": 27.7}, "HSE06 against r²SCAN+rVV10": {"on_each_member's_sign": {"agree": 3, "disagree": 0}, "on_each_pair's_order": {"agree": 3, "disagree": 0}, "mean_difference": 0.853, "mean_absolute_difference_as_percent_of_the_mean_size": 31.6, "mean_absolute_difference_in_changes_between_members_as_percent_of_their_mean_size": 1.2}}}, {"quantity": "the barrier to uniform reversal by the layered hexagonal structure, in meV per formula unit", "methods_and_checks": ["DFT, from structures that the learned potential PET-MAD proposed. Each semilocal functional has its own relaxations, and any other method is a single point on those of r²SCAN+rVV10. A film is a bulk cell, strained from its own composition's stress-free wurtzite phase. A barrier is its top over the starting state, so it leaves out the larger climb from any lower structure on the way. Barriers have no measured values. The nearest checks against measurements follow, for r²SCAN+rVV10. The steepest slope of a uniform reversal's energy against its polarisation, in stress-free cells, against alloy films' coercive fields: 4.0 times as large on 9 values (mark 50%). This missed our marks. In clamped AlScN it's 6 times. Films switch by nuclei and moving walls. That slope's relative changes, against those of coercive fields: the changes are 39% off; 12 of 14 go the right way. This met our marks."], "members": [{"member": "n = 0 (Al32Sc16N48)", "r²SCAN+rVV10": 112.3, "r²SCAN": 124.1, "PBEsol": 76.2, "LDA": 66.2, "HSE06": 112.1}, {"member": "n = 4 (Al28Sc16B4N48)", "note": "No value, as the reversed state had 4 of its 24 columns turn back."}, {"member": "n = 8 (Al24Sc16B8N48)", "r²SCAN+rVV10": 210.5, "r²SCAN": 215.7, "PBEsol": 187.2, "LDA": 186.2, "HSE06": 215.0}], "agreement": {"margin": 2.0, "all methods": {"on_each_member's_sign": {"agree": 2, "disagree": 0}, "on_each_pair's_order": {"agree": 1, "disagree": 0}}, "r²SCAN against r²SCAN+rVV10": {"on_each_member's_sign": {"agree": 2, "disagree": 0}, "on_each_pair's_order": {"agree": 1, "disagree": 0}, "mean_difference": 8.5, "mean_absolute_difference_as_percent_of_the_mean_size": 5.3, "mean_absolute_difference_in_changes_between_members_as_percent_of_their_mean_size": 6.7}, "PBEsol against r²SCAN+rVV10": {"on_each_member's_sign": {"agree": 2, "disagree": 0}, "on_each_pair's_order": {"agree": 1, "disagree": 0}, "mean_difference": -29.7, "mean_absolute_difference_as_percent_of_the_mean_size": 18.4, "mean_absolute_difference_in_changes_between_members_as_percent_of_their_mean_size": 13.0}, "LDA against r²SCAN+rVV10": {"on_each_member's_sign": {"agree": 2, "disagree": 0}, "on_each_pair's_order": {"agree": 1, "disagree": 0}, "mean_difference": -35.2, "mean_absolute_difference_as_percent_of_the_mean_size": 21.8, "mean_absolute_difference_in_changes_between_members_as_percent_of_their_mean_size": 22.2}, "HSE06 against r²SCAN+rVV10": {"on_each_member's_sign": {"agree": 2, "disagree": 0}, "on_each_pair's_order": {"agree": 1, "disagree": 0}, "mean_difference": 2.15, "mean_absolute_difference_as_percent_of_the_mean_size": 1.5, "mean_absolute_difference_in_changes_between_members_as_percent_of_their_mean_size": 4.8}}}, {"quantity": "the barrier on the lowest free path found, in meV per formula unit", "methods_and_checks": ["DFT, from structures that the learned potential PET-MAD proposed. Each semilocal functional has its own relaxations, and any other method is a single point on those of r²SCAN+rVV10. A film is a bulk cell, strained from its own composition's stress-free wurtzite phase. A barrier is its top over the starting state, so it leaves out the larger climb from any lower structure on the way. On a free path the rows of atoms needn't reverse in step, so its barrier depends on the cell's size. The main method is r²SCAN+rVV10. The other methods have only the saddle that is highest in the main one. Barriers have no measured values. The nearest checks against measurements follow, for r²SCAN+rVV10. The steepest slope of a uniform reversal's energy against its polarisation, in stress-free cells, against alloy films' coercive fields: 4.0 times as large on 9 values (mark 50%). This missed our marks. In clamped AlScN it's 6 times. Films switch by nuclei and moving walls. That slope's relative changes, against those of coercive fields: the changes are 39% off; 12 of 14 go the right way. This met our marks."], "members": [{"member": "n = 0 (Al32Sc16N48)", "r²SCAN+rVV10": 53.6, "r²SCAN": 52.6, "PBEsol": 48.8, "LDA": 48.2, "HSE06": 50.8}, {"member": "n = 4 (Al28Sc16B4N48)", "note": "No value, for a reason that its own record gives."}, {"member": "n = 8 (Al24Sc16B8N48)", "r²SCAN+rVV10": 63.5, "r²SCAN": 62.1, "PBEsol": 53.9, "LDA": 56.3, "HSE06": 61.7}], "agreement": {"margin": 2.0, "all methods": {"on_each_member's_sign": {"agree": 2, "disagree": 0}, "on_each_pair's_order": {"agree": 1, "disagree": 0}}, "r²SCAN against r²SCAN+rVV10": {"on_each_member's_sign": {"agree": 2, "disagree": 0}, "on_each_pair's_order": {"agree": 1, "disagree": 0}, "mean_difference": -1.2, "mean_absolute_difference_as_percent_of_the_mean_size": 2.0, "mean_absolute_difference_in_changes_between_members_as_percent_of_their_mean_size": 4.0}, "PBEsol against r²SCAN+rVV10": {"on_each_member's_sign": {"agree": 2, "disagree": 0}, "on_each_pair's_order": {"agree": 1, "disagree": 0}, "mean_difference": -7.2, "mean_absolute_difference_as_percent_of_the_mean_size": 12.3, "mean_absolute_difference_in_changes_between_members_as_percent_of_their_mean_size": 48.5}, "LDA against r²SCAN+rVV10": {"on_each_member's_sign": {"agree": 2, "disagree": 0}, "on_each_pair's_order": {"agree": 1, "disagree": 0}, "mean_difference": -6.3, "mean_absolute_difference_as_percent_of_the_mean_size": 10.8, "mean_absolute_difference_in_changes_between_members_as_percent_of_their_mean_size": 18.2}, "HSE06 against r²SCAN+rVV10": {"on_each_member's_sign": {"agree": 2, "disagree": 0}, "on_each_pair's_order": {"agree": 1, "disagree": 0}, "mean_difference": -2.3, "mean_absolute_difference_as_percent_of_the_mean_size": 3.9, "mean_absolute_difference_in_changes_between_members_as_percent_of_their_mean_size": 10.1}}}, {"quantity": "the polarisation that reverses by the layered hexagonal structure, in μC/cm²", "methods_and_checks": ["DFT, from structures that the learned potential PET-MAD proposed. Each semilocal functional has its own relaxations, and any other method is a single point on those of r²SCAN+rVV10. A film is a bulk cell, strained from its own composition's stress-free wurtzite phase. The nearest checks against measurements follow, for r²SCAN+rVV10. The polarisation, against the remanent one of AlScN, AlBN, AlYN, AlGdN, GaScN and ZnMgO films: 7% off on 15 values (mark 10%); the changes are 37% off; 6 of 6 go the right way. This met our marks."], "members": [{"member": "n = 0 (Al32Sc16N48)", "r²SCAN+rVV10": 95.1, "r²SCAN": 96.8, "PBEsol": 91.0, "LDA": 89.6}, {"member": "n = 4 (Al28Sc16B4N48)", "note": "No value, as the reversed state had 4 of its 24 columns turn back."}, {"member": "n = 8 (Al24Sc16B8N48)", "r²SCAN+rVV10": 88.3, "r²SCAN": 89.8, "PBEsol": 84.4, "LDA": 84.0}], "agreement": {"margin": 0.3, "all methods": {"on_each_member's_sign": {"agree": 2, "disagree": 0}, "on_each_pair's_order": {"agree": 1, "disagree": 0}}, "r²SCAN against r²SCAN+rVV10": {"on_each_member's_sign": {"agree": 2, "disagree": 0}, "on_each_pair's_order": {"agree": 1, "disagree": 0}, "mean_difference": 1.6, "mean_absolute_difference_as_percent_of_the_mean_size": 1.7, "mean_absolute_difference_in_changes_between_members_as_percent_of_their_mean_size": 2.9}, "PBEsol against r²SCAN+rVV10": {"on_each_member's_sign": {"agree": 2, "disagree": 0}, "on_each_pair's_order": {"agree": 1, "disagree": 0}, "mean_difference": -4.0, "mean_absolute_difference_as_percent_of_the_mean_size": 4.4, "mean_absolute_difference_in_changes_between_members_as_percent_of_their_mean_size": 2.9}, "LDA against r²SCAN+rVV10": {"on_each_member's_sign": {"agree": 2, "disagree": 0}, "on_each_pair's_order": {"agree": 1, "disagree": 0}, "mean_difference": -4.9, "mean_absolute_difference_as_percent_of_the_mean_size": 5.3, "mean_absolute_difference_in_changes_between_members_as_percent_of_their_mean_size": 17.6}}}]}